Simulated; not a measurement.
{"formula": "K3NaOsO6", "space_group": "R-3c", "property": "refractive index and optical absorption", "method": {"name": "r²SCAN by independent particles, moved to HSE06's gap, without excitons, local fields, phonons or spin–orbit coupling", "program": "dft", "known_error": "In our tests on 54 crystals with direct gaps over 1.2 eV, it missed the refractive index measured below the gap by 3% on average, while Abbe numbers were about a quarter too high, and absorption near the edge was often only half the measured."}, "notes": ["If p, d or f levels of Os form a band edge, spin–orbit coupling mixes them, which can brighten a weak or forbidden transition, though not one that parity forbids, and can shrink the spread between polarisations.", "The onsets share the error of HSE06's gap. In our tests on 13 compounds of Ru, Rh or Os without moments, to which it gave under 2.3 eV, HSE06's gap was always wider than the measured one, by 0.35 eV on average.", "Coordinates of k are in the reciprocal axes of the conventional cell.", "The remaining notes are on the crystal's structure and ground state.", "The gap in r²SCAN is typically 20 to 30% too narrow, by our tests."], "caution": "Some of these results are doubtful; see the notes after them.", "values": {"refractive_index_at_long_wavelengths": 2.1, "electronic_permittivity": 4.42, "refractive_index_at_589_nm": 2.31, "refractive_index_at_589_nm_by_polarisation": {"across c": 2.3, "along c": 2.31}, "birefringence_at_long_wavelengths": 0.015, "birefringence_at_589_nm": 0.004, "abbe_number": null, "onset_of_direct_absorption_at_1_per_μm_eV": 2.72, "onset_above_band_gap_eV": 0.09, "onset_of_direct_absorption_at_10_per_μm_eV": 3.32, "direct_absorption_at_589_nm_per_μm": 0, "efficiency_of_an_ideal_solar_cell_0.5_μm_thick_by_direct_absorption_percent": 8.1}, "structure": {"cell": {"a": 10.171, "c": 11.664}, "sites": [["K", "18e", 0.353, 0, 0.25], ["Na", "6a", 0, 0, 0.25], ["Os", "6b", 0, 0, 0], ["O", "36f", 0.016, 0.1554, 0.407]], "relaxed_in": "r²SCAN", "starting_structure": "a guess, made by putting other elements into another crystal's structure, and relaxing or resizing it with learned potentials"}, "ground_state": {"method": "r²SCAN", "program": "dft", "energy_above_hull_meV_per_atom": 0, "magnetic_order": "none"}, "notes_on_the_results": {"notes": ["Every transition is moved up by 0.91 eV, which makes the least direct gap 2.65 eV, as in HSE06. The band gap in HSE06 is 2.63 eV, and without phonons nothing is absorbed between the two.", "The transition across r²SCAN's least direct gap, at the zone-boundary point k = (0.5, 0.5, 0), is forbidden or nearly so: its Kane energy 2|p|²/m is under 0.01 eV. No transition at that point up to 3.0 eV higher has a mean Kane energy of 1 eV.", "Some polarisation reaches 1 per μm at 2.70 eV, and at 2.86 eV all of them do, a spread of 0.15 eV. By axis, it is first reached at 2.70 eV across c and 2.86 eV along c.", "Up to 10 eV, the mean ε₂, smoothed by 0.1 eV, has peaks of 14 at 4.0 eV, 4.3 at 5.1 eV and 3.5 at 8.7 eV.", "The mean index rises by 0.2270 from 656 to 486 nm, for an Abbe number of 5.8, which doesn't count, since the crystal absorbs at or near those wavelengths.", "Sunlight (AM1.5G) offers 4.7 mA/cm² above the band gap of 2.63 eV, of which a film 500 nm thick on a mirror, with no reflection at its front, absorbs 3.8. With only the radiative loss of a perfect absorber with that gap, a film's efficiency would be 8.1%.", "Spin–orbit coupling, which is left out, narrows the least direct gap by 0.09 eV, and may move the onsets by as much."]}, "run_times": {"this_property": ["HSE06 single point with band energies (22 atoms, 32 k-points, bands at 3 k-points): 56 s on 16 vCPUs (Intel Xeon).", "r²SCAN single point with independent-particle optics (22 atoms, 54 k-points, 170 bands, k·p interpolation between the k-points): 74 s on 4 vCPUs (Intel Xeon).", "r²SCAN single point with independent-particle optics (22 atoms, 54 k-points, 1 k-point for the optics, 43 empty bands): 27 s on 4 vCPUs (Intel Xeon).", "Together these used 22 vCPU-minutes."]}}